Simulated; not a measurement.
{"film": "amorphous Ga–Zn oxide (Ga:Zn = 1:1)", "defect": "one added H", "series": "Added H atoms in amorphous Ga–Zn oxide (Ga:Zn = 1:1), from site to site", "method": "Plane-wave PAW DFT in our DFT code, at the one k-point (¼, ¼, ¼) and at the film's own fixed lattice. r²SCAN found the structures, with the middle of a smooth cutoff at 330 eV in the searches and then at 540 eV. HSE06, DD-PBE0 and HISS are single points at those structures, at 510 eV. DD-PBE0 has 1/ε∞ = 0.306 of exact exchange, by the film's calculated ε∞, and HISS is a double range-separated hybrid. An even number of electrons was relaxed without spin, and then tested for a lower magnetic state in r²SCAN, but in the hybrids only at saddles with a narrow gap. \"HSE06, relaxed\" is no single point, but has each structure converged again in HSE06. At each charge DFT relaxed starting structures about the site, and for a full shell that stayed there a learned potential proposed more. The lowest form at the site was taken, which needn't be the lowest in the cell. Where hops were searched, it then settled, step by step, into any lower minimum that it reaches with its electrons kept, either over less than 0.2 eV or, if that minimum is no hop away, by a way no higher than its lowest hop. Values are for the settled form unless they say otherwise. H was searched throughout one sphere, of radius 3.5 Å about an O, so its forms lie at different places. At +1 it's a hydroxyl. At −1 it was searched as H⁻ on metal, and separately as a hydroxyl beside two electrons that metals trap within 4.2 Å of the H, and a level takes the lower of those in each method unless it says otherwise. That second search mostly began by drawing two metals together as the O between them made way. It had no learned potential, hops or settling, so how fast its form arises is unknown, and charge 0 wasn't started from it. A formation energy has the Fermi level at the conduction edge, counts O from ½O₂ and H from ½H₂ at rest, and has Kumagai and Oba's correction for a charge's images. A level (q/q′) is the Fermi level at which those charges tie. Levels are counted from the same method's conduction edge in the perfect cell, with its atoms at rest, so a negative one is in the gap and a positive one in the band. That edge is at Γ, from a 2×2×2 mesh. Electrons that spread over more than a quarter of the atoms are the band's, and give no value. Atoms' shares and charges, lengths and harmonic wavenumbers are r²SCAN's. A free energy adds the ideal gas and three modes for each atom that comes or goes, and no other change in the film's vibrations or edges. To see whether the glass itself had relaxed, each full shell's form was undone, with any missing O put back in the best of up to 25 holes. A form one hop away wasn't, and may include such a gain. It's the end of one of the lowest few hops, and others may end lower. In, Ga and Zn count as bonded to O within 2.65, 2.35 and 2.5 Å, and to H within 2.45, 2.2 and 2.25. A bond to O is broken or made if it passes that by 0.15 Å on both sides. Coordinates are in Å from the O, the vacant site, the H or the middle of two H.", "film's_making": "The film is modelled by 8 cubic, periodic and stoichiometric cells of 162 atoms, with no surface and no hydrogen of their own. A learned potential cooled each from a melt, at 10 K/ps from 1,900 to 700 K, at no pressure. r²SCAN relaxed the cells to zero pressure, though a cube keeps a shear stress of about 1 GPa, and aged them: it put a vacancy (neutral, and +2) or a proton at each O, or a hydride beside each metal atom, relaxed, undid that and relaxed again, and kept any form that was over 0.04 eV lower with no O–O or metal–metal bond. A wider search can still find lower ones. A sputtered or ALD film isn't made so, and its structure may differ.", "known_errors": "At 34 sites r²SCAN's search was repeated with twice the effort and another seed. Of their 60 forms, 49 kept their energy within 0.05 eV. Seven came out lower, by up to 0.4 eV (about 30% of r²SCAN's gap), and four higher, by up to 0.75. Forms in five compositions were relaxed again in cells eight times as large, in r²SCAN at the lower cutoff and with no new search. Some bare vacancies then gave their electrons to the band, and fell by 0.4 to 1.5 eV (30% of r²SCAN's gap or more), so the small cell can hold forms that a film wouldn't. They were all three neutral ones whose filled level lay within 0.3 eV of the conduction edge, three of 13 from there to 0.7, and seven of nine at +1 within 0.6, but none of 13 deeper forms. With electrons kept at the defect, 39 levels moved by 0.05 eV (root mean square; 4% of that gap), and 81 formation energies by 0.06, but 20 others, in which more than five atoms move over 0.5 Å, by 0.18 (15%). At the same structures, 16 r²SCAN levels differed in VASP by 0.04 eV, and 40 formation energies by 0.07 (root mean squares; 3 and 5% of the gap). From each method's conduction edge, 29 levels lay on average 0.57 eV higher in r²SCAN than in the RPA with G₀W₀'s edge, and 0.40 higher in HSE06 (19 and 14% of G₀W₀'s gap). DD-PBE0's and HISS's differed from the RPA's by 2 and 5% of it (root mean squares), though their gaps are 17% wider. Those tests were made before the hydroxyl was searched at −1. With about twice the starts its energy stayed within 0.05 eV at 17 of 24 sites, fell at six, by up to 0.3 eV (about 25% of r²SCAN's gap), and rose at one, by 0.4. A site then also starts from the whole cell's other minima, which lowered about one in eight, by a median of 0.3 eV and up to 1.2. Others may be missed by as much. In cells eight times as large, 20 forms with two electrons trapped beside one H were relaxed again too. Five of the nine whose filled level lay over r²SCAN's conduction edge or within 0.3 eV of it gave them to the band, but none of 11 deeper ones. With their electrons kept, their levels moved by 0.05 eV (root mean square; 3% of r²SCAN's gap). With the hydroxyl, 13 r²SCAN levels differed in VASP by 0.02 eV (2% of the gap), and 11 lay on average 0.57 eV over the RPA's, HSE06's 0.36 over, DD-PBE0's 0.04 under and HISS's 0.06 over (19, 12, 1 and 2% of G₀W₀'s gap). The correction for images puts its whole charge at the H, which by a model of two point charges lowers its level by about 0.02 eV.", "lab_check": "We found no measured thermodynamic level or formation energy of this defect in an amorphous film, so those and their trends with composition are unchecked. r²SCAN and HSE06 make H a shallow donor in crystalline ZnO, In₂O₃ and β-Ga₂O₃, as H or muonium is observed to be, while DD-PBE0 and HISS put its (+1/−1) level 0.3 eV under β-Ga₂O₃'s conduction edge. In dense amorphous InGaZnO₄ each method makes the lowest H⁺ stabler than the lowest H⁻ up to the conduction edge, in all eight cells, and in HSE06 no neutral atom was stable at any of 58 sites, as measured carriers and muons imply. A hydroxyl beside two trapped electrons, which was searched after that check, is stabler than the cell's lowest H⁺ at the edge in one of them in DD-PBE0 and HISS, and in none in r²SCAN or HSE06. With no bar set, H⁻'s filled level there (at the 50 or so sites where it stood out from the valence band) was on average 27% shallower in HSE06 than a measured state that grows with H but may be OH's, and 3 to 6% deeper in HISS and DD-PBE0. Five of hydrogen's harmonic wavenumbers in crystalline ZnO and In₂O₃ were 5.3% from measured ones in r²SCAN (root mean square, with the stretches' anharmonicity taken out), which just misses our bar of 5%. HSE06's gap of amorphous InGaZnO₄ is 21% under measured ones, and DD-PBE0's and HISS's are 8 to 9% over.", "cell": {"atoms": "Ga36 Zn36 O90", "side_Å": 12.66, "film's_density_g/cm³": 5.17}, "site": "cell 6, site 135, an O that was chosen at random, apart from its cell's others", "cell's_gap_eV": {"r²SCAN": 1.76, "HSE06": 2.97, "DD-PBE0": 4.23, "HISS": 3.91, "HSE06, relaxed": 2.98}, "calculated_static_permittivity_in_the_correction": 10.8, "charges": [{"charge": "+1", "starting_structures": "55, of which 10 went to another place or bonding", "hydrogen_is": "a hydroxyl", "hydrogen": [{"nearest_O_Å": 0.97, "next_O_Å": 2.42, "between_those_O_Å": 3.13, "nearest_O's_metals": "Ga at 1.88 Å (5 O), Zn at 2.12 Å (4 O)", "Bader_charge_e": 0.61}], "from_the_chosen_site_Å": 3.07, "film's_change": {"furthest_move": "O by 0.63 Å", "move_over_0.5_Å": "2 O", "bonds_broken": "1 Ga–O"}, "atoms_within_3.5_Å_xyz": "H 0.00 0.00 0.00; O 0.65 -0.72 -0.07; O 0.24 2.34 -0.57; Ga 2.04 -0.61 1.19; O -1.65 -0.21 1.94; Zn 1.21 -1.27 -2.04; Ga 1.73 1.68 -1.41; Zn -0.62 -1.95 1.91; O 1.15 0.52 -2.73; O 2.85 0.98 -0.10; O -1.27 -2.77 0.26; O 1.20 -1.58 2.68; O -2.22 -0.77 -2.38; Ga -2.43 -2.08 -1.10; Zn -1.57 2.84 -1.25", "H's_wavenumbers_cm⁻¹": [3684, 955, 531], "formation_energy_eV": {"r²SCAN": -0.56, "HSE06": -0.3, "DD-PBE0": 0.2, "HISS": 0.03, "HSE06, relaxed": -0.29}, "of_which_the_images'_correction_in_r²SCAN_eV": 0.15, "to_add_for_a_free_energy_eV": {"for its H, against 0.05 bar of H₂": {"100 °C": 0.43}}}, {"charge": "0", "searched_without": "any start from the hydroxyl beside trapped electrons, which with one electron may be a form too, and the lowest", "starting_structures": "3, of which 3 gave electrons to the conduction band", "no_form": "r²SCAN found none here, and the hybrids weren't tried."}, {"charge": "−1", "searched_as": "H⁻ on metal", "starting_structures": "45, of which 10 went to another place or bonding and 2 gave electrons to the conduction band", "hydrogen_is": "H on metal", "hydrogen": [{"nearest_O_Å": 2.418, "its_metals": "Zn at 1.59 Å (3 O), Ga at 2.14 Å (4 O)", "Bader_charge_e": -0.45}], "from_the_chosen_site_Å": 4.01, "film's_change": {"furthest_move": "Zn by 1.34 Å", "move_over_0.5_Å": "2 Zn", "bonds_broken": "1 Ga–O and 2 Zn–O", "bonds_made": "3 Zn–O"}, "atoms_within_3.5_Å_xyz": "H 0.00 0.00 0.00; Zn 0.50 1.47 -0.36; Ga -0.20 -2.00 -0.72; Ga -1.30 -0.61 1.89; O -0.14 -0.95 -2.22; O 0.43 -0.24 2.44; O -1.63 -1.83 0.48; O -0.68 2.70 0.59; O 1.06 -2.61 0.53; Zn -1.33 0.71 -2.62; O 0.15 1.96 -2.31; Zn -2.44 1.89 0.20; O -2.52 0.73 1.70; O 2.30 2.18 -0.07; O 3.15 -0.46 0.13; Zn 1.48 -1.90 2.26", "H's_wavenumbers_cm⁻¹": [1642, 830, 502], "highest_filled_Kohn–Sham_level_with_over_8%_on_H,_where_near_or_over_the_valence_edge_eV": {"r²SCAN": -1.52, "HSE06": -2.52, "DD-PBE0": -3.72, "HISS": -3.32, "HSE06, relaxed": -2.51}, "formation_energy_eV": {"r²SCAN": 1.11, "HSE06": 0.92, "DD-PBE0": 0.4, "HISS": 0.63, "HSE06, relaxed": 0.9}, "of_which_the_images'_correction_in_r²SCAN_eV": 0.13, "to_add_for_a_free_energy_eV": {"for its H, against 0.05 bar of H₂": {"100 °C": 0.3}}}, {"charge": "−1", "searched_as": "a hydroxyl beside two trapped electrons", "starting_structures": "81, of which 20 gave electrons to the conduction band, 18 went to another place or bonding and 1 trapped their charge elsewhere in the film, but the structure given came from a search of the whole cell, whose runs are in that one's record", "hydrogen_is": "a hydroxyl", "hydrogen": [{"nearest_O_Å": 0.97, "next_O_Å": 2.51, "between_those_O_Å": 3.35, "nearest_O's_metals": "Ga at 1.95 Å (3 O), Zn at 2.05 Å (4 O)", "Bader_charge_e": 0.59}], "trapped_electrons": {"of_the_highest_filled_level": "Ga with 3 O has 24% (and gains 0.76 e), Zn with 2 O has 18% (and gains 0.43 e)", "closest_of_those_metals": "Ga–Zn at 2.35 Å, against 3.40 in the perfect film"}, "from_the_chosen_site_Å": 3.16, "film's_change": {"furthest_move": "O by 2.57 Å", "move_over_0.5_Å": "8 O, 2 Zn and 1 Ga", "bonds_broken": "4 Ga–O and 6 Zn–O", "bonds_made": "6 Ga–O and 4 Zn–O"}, "atoms_within_3.5_Å_xyz": "H 0.00 0.00 0.00; O 0.46 -0.84 -0.12; O -0.14 2.38 -0.79; Ga 1.95 -1.15 1.11; Zn 0.98 -1.26 -2.05; Zn -1.04 -1.93 1.57; Ga 1.35 1.72 -1.66; O -2.12 -0.20 1.74; O 2.60 1.03 -0.49; O 0.71 0.49 -2.90; O 2.14 0.44 2.21; O 0.75 -1.72 2.54; O -1.78 -2.67 -0.05", "H's_wavenumbers_cm⁻¹": [3682, 899, 590], "trapped_electrons'_Kohn–Sham_level_eV": {"r²SCAN": -1.26, "HSE06": -2.1, "DD-PBE0": -3.25, "HISS": -2.78, "HSE06, relaxed": -2.12}, "formation_energy_eV": {"r²SCAN": 0.43, "HSE06": 0.19, "DD-PBE0": -0.28, "HISS": 0.04, "HSE06, relaxed": 0.17}, "of_which_the_images'_correction_in_r²SCAN_eV": 0.03}], "level_(+1/−1)_from_the_conduction_edge_eV": {"r²SCAN": 0.5, "HSE06": 0.25, "DD-PBE0": -0.24, "HISS": 0.01, "HSE06, relaxed": 0.23}, "that_level_with_each_form_at_−1_eV": {"searched as H⁻ on metal": {"r²SCAN": 0.84, "HSE06": 0.61, "DD-PBE0": 0.1, "HISS": 0.3, "HSE06, relaxed": 0.59}, "searched as a hydroxyl beside two trapped electrons": {"r²SCAN": 0.5, "HSE06": 0.25, "DD-PBE0": -0.24, "HISS": 0.01, "HSE06, relaxed": 0.23}}, "stable_charge_at_the_conduction_edge,_before_any_hop": {"r²SCAN": "+1", "HSE06": "+1", "DD-PBE0": "−1", "HISS": "+1", "HSE06, relaxed": "+1"}, "those_methods_agree_on_it": false, "notes": ["In the first form at −1, it settled outside the places or the bonding that were searched, and the values are for where it went.", "In the second form at −1, the film doesn't go back once the defect is undone, but in r²SCAN stays 1.95 eV over where it began."], "note_on_the_runs": "A run of rough relaxations has up to four, with the time of all and the steps of the longest.", "run_times": ["rough r²SCAN relaxations of a search, in our DFT code, 57 runs (162 to 163 atoms): 56 to 2,187 s each on 4 vCPUs (AMD EPYC, Intel Xeon).", "relaxations with a learned potential, and not DFT, 2 runs (163 atoms): 6 to 7 s each on one shared H100.", "r²SCAN relaxation and single point, in our DFT code, 6 runs (162 to 163 atoms): 141 to 550 s each on 8 vCPUs (AMD EPYC, Intel Xeon).", "single points in HSE06, DD-PBE0, HISS, with the search for lower states, in our DFT code, 4 runs (162 to 163 atoms): 39 to 64 s each on one H100.", "HSE06 relaxation and single point, in our DFT code, 4 runs (162 to 163 atoms): 20 to 24 s each on one H100.", "r²SCAN force constants by finite differences, in our DFT code, 3 runs (163 atoms): 282 to 820 s each on 8 vCPUs (AMD EPYC, AMD EPYC 9755, Intel Xeon).", "the molecule H₂ in each method, in our DFT code (2 atoms): 50 s on one H200.", "single points in r²SCAN, HSE06, DD-PBE0, HISS, with the search for lower states, in our DFT code (162 atoms): 131 s on one H100.", "single points in HSE06, with the search for lower states, in our DFT code (162 atoms): 38 s on one H100."]}